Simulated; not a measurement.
{"material": "amorphous Zr₀.₈Si₀.₂O₂ on monolayer WS₂", "family": "amorphous insulators on monolayer channels", "design": {"channel": "WS2", "host": "Zr", "guest": "Si", "share": 0.2, "nitrogen": 0}, "what": "one periodic stack of amorphous Zr₀.₈Si₀.₂O₂ and monolayer WS₂, with two interfaces", "formula": "W12Zr32H8O84S24Si8", "method": "A stack is periodic, with one perfect trigonal prismatic sheet of 12 formula units between the two faces of a film of the insulator. The film was melted and quenched alone by the learned potential PET-MAD, with every mass set to 25 u, and four hydrogens on each face, which extra anions balance (two H₂O in an oxide). Restraints kept it within 21 Å, the anions apart, and each hydrogen on an anion near its face. That potential, with D3's dispersion, laid the sheet on the film and set the stack's height. Then r²SCAN+rVV10 relaxed its atoms for up to about eight steps at Γ, and r²SCAN at one other k-point lined up the sheet and the film's middle by the potentials at their atoms. The insulator's edges are medians over 6 cells of the glass alone, which PET-MAD quenched and r²SCAN relaxed. They are from PBE0 with 1/ε∞ of exact exchange, in one snapshot of PET-MAD's zero-point and 300 K vibrations. The sheet is cut from the 2H crystal, as r²SCAN+rVV10 relaxes that. Its edges are the free sheet's in HSE06, each moved as spin–orbit coupling moves r²SCAN's. The code is our DFT code, but for the crystal, the spin–orbit shifts and the glass's ε∞, which are VASP's.", "check_against_measurements": {"summary": "This method failed its check, against 20 barriers for holes by photoemission on MoS₂ and WS₂ of one or more layers. A change of insulator was 1.31 eV off (root mean square), where 0.5 was allowed and predicting no change gives 1.28. The values were 1.0 eV off, and the worst, one each of TiO₂ and ZnO, 2.5 eV. Three changes of channel on silica were 0.95 eV off, against 0.57. Six conduction edges by internal photoemission were from 0.4 eV too low to 1.4 eV too high. These figures are from before hydrogen was tethered to the anions in the melt. The channel's gap, which the barrier for electrons subtracts, is unchecked, as are the density, the permittivity and the bonds.", "properties": {}}, "caveats": ["The barriers rest on the dipoles of the film's faces, which the potential and the assumed amount of hydrogen set, and the standard errors leave that out. The potential feels no long-range field, and nothing keeps a film unpolarised. So a stack's barriers are for the film's middle, between faces whose own can differ by 2 eV. An insulator that is grown on a sheet may meet it quite differently, and its screening of the sheet's gap isn't included.", "A stack has a gap if r²SCAN gives it over 0.3 eV at its one k-point. The others are averaged in, and the mean is unsound if they are the majority.", "By our own rule, a cell is partly crystallised if its cations' strongest Bragg peak is over half a perfect crystal's. Glassy ones have 0.15 to 0.4 of it, and some lie between.", "The hybrid's gaps of these glasses can miss those of real films by about 2 eV either way. Silica's is 9.9 eV against a measured 8.9 (Afanas'ev and Stesmans, 2000).", "The quick quench leaves defects in some films, such as molecules of water, or silicon with under four anions."], "against_photoemission": "This very pair wasn't compared. In the check's ZrO₂ on monolayer WS₂, the barrier for holes is 0.57 eV below one group's measured value. This design may miss by another amount.", "this_stack": {"electron_barrier_ev": 1.689, "hole_barrier_ev": 2.323, "r2scan_gap_at_one_k_point_ev": 2.407}, "mean_of_all_stacks": {"electron_barrier_ev": 1.439, "hole_barrier_ev": 2.573, "percent_with_a_gap": 100.0}, "partly_crystallised": false, "strongest_bragg_peak_of_the_cations": 0.199, "closest_pair_across_without_hydrogen": {"atoms": "S–O", "angstrom": 2.85}, "hydrogens_on_no_anion": 0, "quench_ps": 14.4, "structure_from_learned_potential": {"lattice_angstrom": [[10.97, 0.0, 0.0], [-5.485, 9.5, 0.0], [0.0, 0.0, 25.811]], "sites_fractional": [["W", 0.1646, 0.6697, 0.0473], ["S", 0.83, 0.336, 0.9872], ["S", 0.8314, 0.3368, 0.1076], ["W", 0.331, 0.0032, 0.0488], ["S", 0.9971, 0.6694, 0.9869], ["S", 0.9982, 0.6703, 0.107], ["W", 0.1634, 0.1688, 0.048], ["S", 0.8295, 0.835, 0.9866], ["S", 0.8299, 0.8387, 0.1068], ["W", 0.3309, 0.5051, 0.0487], ["S", 0.9988, 0.1701, 0.9862], ["S", 0.997, 0.1684, 0.1066], ["W", 0.4975, 0.8367, 0.0478], ["S", 0.1649, 0.5032, 0.9872], ["S", 0.162, 0.5028, 0.1083], ["W", 0.4984, 0.3363, 0.0494], ["S", 0.1653, 0.0033, 0.9875], ["S", 0.1614, 0.0016, 0.1088], ["W", 0.6634, 0.6698, 0.0478], ["S", 0.3316, 0.3379, 0.99], ["S", 0.3298, 0.3363, 0.109], ["W", 0.8301, 0.0033, 0.0463], ["S", 0.497, 0.6697, 0.9875], ["S", 0.4986, 0.6716, 0.1088], ["W", 0.6636, 0.1693, 0.048], ["S", 0.3311, 0.838, 0.9875], ["S", 0.3302, 0.8357, 0.1085], ["W", 0.8307, 0.5032, 0.0477], ["S", 0.4969, 0.1699, 0.9884], ["S", 0.4983, 0.1694, 0.1094], ["W", 0.9964, 0.8362, 0.0473], ["S", 0.6624, 0.5015, 0.9877], ["S", 0.6666, 0.5056, 0.109], ["W", 0.9978, 0.3361, 0.0472], ["S", 0.6626, 0.0035, 0.9866], ["S", 0.6656, 0.0037, 0.1079], ["O", 0.3112, 0.4471, 0.7131], ["O", 0.0257, 0.2276, 0.7564], ["O", 0.6393, 0.2302, 0.6331], ["O", 0.6734, 0.4947, 0.4629], ["O", 0.9705, 0.5326, 0.2155], ["O", 0.1682, 0.9305, 0.5019], ["O", 0.1338, 0.3763, 0.5779], ["Si", 0.468, 0.5252, 0.7409], ["Zr", 0.401, 0.079, 0.7528], ["O", 0.6336, 0.5811, 0.8603], ["O", 0.4071, 0.7675, 0.4355], ["O", 0.4681, 0.6714, 0.3073], ["O", 0.5784, 0.5098, 0.704], ["O", 0.1033, 0.9481, 0.4079], ["Zr", 0.2414, 0.7665, 0.6763], ["O", 0.9056, 0.9162, 0.8646], ["Zr", 0.2164, 0.2411, 0.7572], ["Zr", 0.2298, 0.0705, 0.6411], ["O", 0.3778, 0.214, 0.6984], ["O", 0.2103, 0.9336, 0.7025], ["O", 0.214, 0.9968, 0.3156], ["Zr", 0.5194, 0.3787, 0.642], ["O", 0.7108, 0.6864, 0.2691], ["O", 0.8616, 0.5745, 0.332], ["Zr", 0.2856, 0.0773, 0.4432], ["O", 0.9278, 0.7793, 0.1959], ["O", 0.4577, 0.5299, 0.4527], ["O", 0.0949, 0.096, 0.6958], ["O", 0.1821, 0.7222, 0.3628], ["Zr", 0.9579, 0.8292, 0.4794], ["Zr", 0.4951, 0.0651, 0.58], ["Zr", 0.5375, 0.3798, 0.8436], ["O", 0.3854, 0.43, 0.6171], ["Zr", 0.3726, 0.7444, 0.3596], ["Si", 0.625, 0.6078, 0.4423], ["Zr", 0.0386, 0.7712, 0.3567], ["O", 0.1289, 0.5228, 0.6952], ["O", 0.7269, 0.3882, 0.2433], ["O", 0.145, 0.6114, 0.503], ["Zr", 0.0909, 0.0856, 0.3407], ["O", 0.1289, 0.2014, 0.8358], ["Zr", 0.1763, 0.7671, 0.5458], ["Zr", 0.8105, 0.7173, 0.5995], ["O", 0.6756, 0.918, 0.6873], ["O", 0.5887, 0.9447, 0.5961], ["O", 0.6901, 0.9065, 0.8274], ["Zr", 0.5884, 0.9113, 0.7622], ["Zr", 0.7865, 0.9797, 0.5068], ["O", 0.2889, 0.2147, 0.3873], ["O", 0.2424, 0.076, 0.7869], ["O", 0.6604, 0.2695, 0.3876], ["O", 0.0527, 0.6832, 0.7214], ["O", 0.5697, 0.1977, 0.5212], ["O", 0.8631, 0.4543, 0.671], ["O", 0.8595, 0.3834, 0.575], ["O", 0.609, 0.9047, 0.3568], ["Zr", 0.0917, 0.933, 0.2307], ["Zr", 0.9073, 0.0901, 0.8221], ["O", 0.3744, 0.2475, 0.8851], ["O", 0.1828, 0.6505, 0.608], ["O", 0.036, 0.7672, 0.277], ["O", 0.5398, 0.0475, 0.7997], ["O", 0.2813, 0.2302, 0.4874], ["O", 0.9104, 0.2086, 0.2016], ["O", 0.3907, 0.9042, 0.52], ["Zr", 0.0161, 0.4123, 0.5182], ["O", 0.6326, 0.9924, 0.4727], ["Si", 0.0867, 0.4047, 0.3533], ["O", 0.8421, 0.2045, 0.8553], ["Zr", 0.8167, 0.4593, 0.4], ["O", 0.8806, 0.225, 0.6522], ["Si", 0.4655, 0.9169, 0.463], ["O", 0.4126, 0.7158, 0.6549], ["Zr", 0.604, 0.0987, 0.3444], ["O", 0.9024, 0.4185, 0.767], ["O", 0.9567, 0.7056, 0.5454], ["O", 0.9247, 0.8081, 0.6619], ["O", 0.9064, 0.8999, 0.3438], ["Si", 0.8117, 0.3181, 0.6332], ["O", 0.9762, 0.0311, 0.4747], ["O", 0.6781, 0.4981, 0.5878], ["Zr", 0.2531, 0.4993, 0.6364], ["O", 0.9324, 0.6819, 0.4269], ["O", 0.2882, 0.9191, 0.6126], ["O", 0.6469, 0.6243, 0.3802], ["Zr", 0.7393, 0.2533, 0.8029], ["O", 0.4064, 0.9148, 0.3111], ["Zr", 0.0025, 0.8524, 0.7322], ["O", 0.0775, 0.2533, 0.3672], ["Zr", 0.279, 0.3736, 0.426], ["O", 0.8553, 0.4067, 0.4767], ["O", 0.8815, 0.9403, 0.7577], ["O", 0.1035, 0.0839, 0.5914], ["O", 0.6384, 0.7304, 0.6156], ["Si", 0.5779, 0.8262, 0.6371], ["Si", 0.3553, 0.017, 0.284], ["Zr", 0.7077, 0.396, 0.5242], ["O", 0.8754, 0.7098, 0.7833], ["O", 0.7702, 0.1078, 0.7568], ["O", 0.4969, 0.1649, 0.2948], ["Zr", 0.1075, 0.1924, 0.5308], ["O", 0.5466, 0.6863, 0.7647], ["O", 0.7018, 0.3473, 0.869], ["O", 0.7712, 0.1819, 0.3021], ["O", 0.4034, 0.1891, 0.599], ["Zr", 0.8892, 0.3304, 0.2516], ["O", 0.2509, 0.5105, 0.3733], ["O", 0.0684, 0.4166, 0.2921], ["O", 0.9732, 0.4231, 0.3858], ["O", 0.904, 0.1726, 0.5325], ["Zr", 0.8422, 0.6187, 0.2506], ["Zr", 0.7404, 0.7498, 0.8176], ["Si", 0.9821, 0.5111, 0.717], ["O", 0.2973, 0.984, 0.2248], ["O", 0.4124, 0.4111, 0.7899], ["O", 0.0646, 0.0836, 0.2632], ["O", 0.4087, 0.893, 0.7247], ["Zr", 0.8992, 0.0917, 0.6995], ["O", 0.8519, 0.8706, 0.5515], ["O", 0.1259, 0.3479, 0.4737], ["O", 0.4278, 0.0145, 0.4244], ["Zr", 0.6923, 0.7797, 0.3312], ["O", 0.5672, 0.2817, 0.7811], ["O", 0.7289, 0.7634, 0.4671], ["H", 0.4279, 0.5775, 0.2941], ["H", 0.0701, 0.5968, 0.2173], ["H", 0.6366, 0.3227, 0.2595], ["H", 0.9501, 0.1533, 0.215], ["H", 0.1924, 0.1893, 0.8588], ["H", 0.7503, 0.3526, 0.9009], ["H", 0.9916, 0.9163, 0.8723], ["H", 0.3534, 0.27, 0.9191]]}, "structure_after_r2scan": {"lattice_angstrom": [[10.97, 0.0, 0.0], [-5.485, 9.5, 0.0], [0.0, 0.0, 25.811]], "sites_fractional": [["W", 0.0897, 0.613, 0.0453], ["S", 0.7577, 0.2792, 0.9854], ["S", 0.7588, 0.2805, 0.1066], ["W", 0.2585, 0.9467, 0.0461], ["S", 0.9231, 0.6131, 0.9843], ["S", 0.9232, 0.6135, 0.1059], ["W", 0.0894, 0.1126, 0.0456], ["S", 0.7565, 0.7788, 0.9839], ["S", 0.7556, 0.7794, 0.1058], ["W", 0.2568, 0.4475, 0.0458], ["S", 0.924, 0.1131, 0.9842], ["S", 0.9217, 0.1104, 0.1056], ["W", 0.4233, 0.7794, 0.0455], ["S", 0.0903, 0.4466, 0.9845], ["S", 0.0904, 0.4475, 0.1063], ["W", 0.4237, 0.2791, 0.0459], ["S", 0.0913, 0.9465, 0.9851], ["S", 0.0912, 0.9471, 0.1063], ["W", 0.5898, 0.6131, 0.045], ["S", 0.2554, 0.2798, 0.986], ["S", 0.2564, 0.2799, 0.1066], ["W", 0.7563, 0.9454, 0.0446], ["S", 0.4228, 0.6129, 0.9844], ["S", 0.4241, 0.6135, 0.1063], ["W", 0.5906, 0.1129, 0.046], ["S", 0.257, 0.7802, 0.9848], ["S", 0.2565, 0.7786, 0.1066], ["W", 0.7573, 0.4466, 0.0455], ["S", 0.4244, 0.1123, 0.9854], ["S", 0.4249, 0.1137, 0.107], ["W", 0.9227, 0.7793, 0.0454], ["S", 0.59, 0.4457, 0.9847], ["S", 0.5906, 0.4471, 0.1063], ["W", 0.9248, 0.2796, 0.0456], ["S", 0.5891, 0.9464, 0.9845], ["S", 0.5905, 0.9454, 0.1063], ["O", 0.3321, 0.4615, 0.7124], ["O", 0.045, 0.2369, 0.753], ["O", 0.6847, 0.2083, 0.6299], ["O", 0.6878, 0.5021, 0.4641], ["O", 0.9939, 0.5583, 0.2192], ["O", 0.1981, 0.9456, 0.4982], ["O", 0.1538, 0.3989, 0.5735], ["Si", 0.4849, 0.5402, 0.7431], ["Zr", 0.4165, 0.0899, 0.7534], ["O", 0.655, 0.5973, 0.8576], ["O", 0.4223, 0.7776, 0.4353], ["O", 0.4898, 0.6914, 0.31], ["O", 0.5999, 0.5237, 0.7092], ["O", 0.1209, 0.9694, 0.4086], ["Zr", 0.2612, 0.7801, 0.6765], ["O", 0.9243, 0.9386, 0.8658], ["Zr", 0.2359, 0.2544, 0.7557], ["Zr", 0.2641, 0.0928, 0.641], ["O", 0.3946, 0.2326, 0.7014], ["O", 0.2344, 0.9484, 0.7003], ["O", 0.233, 0.0093, 0.3191], ["Zr", 0.5368, 0.4138, 0.6426], ["O", 0.7214, 0.693, 0.2779], ["O", 0.8795, 0.5873, 0.3328], ["Zr", 0.3114, 0.0948, 0.4408], ["O", 0.9204, 0.7877, 0.1969], ["O", 0.4779, 0.5458, 0.4603], ["O", 0.114, 0.1033, 0.6939], ["O", 0.1968, 0.7392, 0.3626], ["Zr", 0.9871, 0.8472, 0.4772], ["Zr", 0.5267, 0.0748, 0.5807], ["Zr", 0.5533, 0.3944, 0.8447], ["O", 0.3874, 0.4341, 0.6156], ["Zr", 0.3876, 0.7612, 0.3598], ["Si", 0.6475, 0.627, 0.4544], ["Zr", 0.0546, 0.7891, 0.3555], ["O", 0.1517, 0.5407, 0.697], ["O", 0.7429, 0.4043, 0.2406], ["O", 0.1579, 0.6324, 0.5013], ["Zr", 0.1137, 0.1054, 0.3401], ["O", 0.1492, 0.2159, 0.8334], ["Zr", 0.201, 0.7877, 0.5458], ["Zr", 0.8346, 0.7409, 0.6011], ["O", 0.6922, 0.9283, 0.683], ["O", 0.6182, 0.9361, 0.587], ["O", 0.7128, 0.9263, 0.8253], ["Zr", 0.6102, 0.9256, 0.7595], ["Zr", 0.7944, 0.99, 0.5216], ["O", 0.3147, 0.2364, 0.3861], ["O", 0.2479, 0.075, 0.7848], ["O", 0.6752, 0.2869, 0.3854], ["O", 0.0692, 0.6966, 0.7203], ["O", 0.5892, 0.2057, 0.5217], ["O", 0.8828, 0.4539, 0.6712], ["O", 0.8874, 0.404, 0.574], ["O", 0.6242, 0.9284, 0.3578], ["Zr", 0.0939, 0.9429, 0.2265], ["Zr", 0.9272, 0.1076, 0.8193], ["O", 0.3911, 0.2559, 0.8852], ["O", 0.196, 0.6646, 0.6081], ["O", 0.0444, 0.7872, 0.2763], ["O", 0.5621, 0.0624, 0.7976], ["O", 0.2968, 0.2412, 0.4854], ["O", 0.962, 0.2495, 0.2027], ["O", 0.414, 0.9141, 0.5203], ["Zr", 0.0351, 0.4296, 0.5137], ["O", 0.6533, 0.9932, 0.4744], ["Si", 0.1059, 0.4223, 0.356], ["O", 0.8616, 0.2219, 0.8518], ["Zr", 0.8333, 0.4732, 0.4008], ["O", 0.9398, 0.2518, 0.6486], ["Si", 0.4881, 0.9278, 0.4632], ["O", 0.4278, 0.7293, 0.6514], ["Zr", 0.6185, 0.1164, 0.3415], ["O", 0.9226, 0.4363, 0.768], ["O", 0.9842, 0.7435, 0.5468], ["O", 0.9387, 0.8117, 0.666], ["O", 0.927, 0.9236, 0.3442], ["Si", 0.8499, 0.3262, 0.6307], ["O", 0.9843, 0.0313, 0.4851], ["O", 0.6991, 0.5094, 0.5894], ["Zr", 0.2612, 0.5116, 0.6353], ["O", 0.9482, 0.6983, 0.4256], ["O", 0.3188, 0.9381, 0.6119], ["O", 0.6811, 0.6806, 0.3948], ["Zr", 0.7553, 0.2671, 0.8006], ["O", 0.4219, 0.9277, 0.3085], ["Zr", 0.0308, 0.872, 0.7346], ["O", 0.0984, 0.2707, 0.3673], ["Zr", 0.3063, 0.3935, 0.4266], ["O", 0.869, 0.4231, 0.4772], ["O", 0.8957, 0.9501, 0.7561], ["O", 0.1523, 0.1124, 0.5876], ["O", 0.6394, 0.7079, 0.6214], ["Si", 0.5966, 0.8251, 0.6344], ["Si", 0.3651, 0.0265, 0.2825], ["Zr", 0.7228, 0.4057, 0.5267], ["O", 0.9178, 0.7425, 0.7911], ["O", 0.7907, 0.1238, 0.752], ["O", 0.5074, 0.1766, 0.2914], ["Zr", 0.1242, 0.2092, 0.5298], ["O", 0.5636, 0.7029, 0.7647], ["O", 0.7214, 0.3647, 0.8664], ["O", 0.7873, 0.1992, 0.2994], ["O", 0.4545, 0.2132, 0.607], ["Zr", 0.9119, 0.3529, 0.2517], ["O", 0.2709, 0.5285, 0.375], ["O", 0.0846, 0.4398, 0.2955], ["O", 0.9927, 0.4369, 0.3905], ["O", 0.9214, 0.1936, 0.5319], ["Zr", 0.8494, 0.6303, 0.2521], ["Zr", 0.7671, 0.7713, 0.818], ["Si", 0.0012, 0.5246, 0.7173], ["O", 0.2991, 0.9898, 0.2244], ["O", 0.4256, 0.426, 0.7919], ["O", 0.0858, 0.1, 0.2625], ["O", 0.4267, 0.904, 0.7251], ["Zr", 0.9195, 0.0977, 0.6954], ["O", 0.867, 0.9226, 0.5798], ["O", 0.1467, 0.3624, 0.4716], ["O", 0.453, 0.0275, 0.4245], ["Zr", 0.712, 0.806, 0.336], ["O", 0.5779, 0.2923, 0.7823], ["O", 0.753, 0.7607, 0.4925], ["H", 0.455, 0.602, 0.2932], ["H", 0.0931, 0.6208, 0.2247], ["H", 0.6509, 0.3358, 0.2548], ["H", 0.0043, 0.1974, 0.2172], ["H", 0.2083, 0.1989, 0.8569], ["H", 0.7764, 0.3761, 0.8969], ["H", 0.0099, 0.9383, 0.8737], ["H", 0.3584, 0.2685, 0.9185]]}, "definitions": "The barrier for holes is the channel's valence edge less the insulator's, and that for electrons is the insulator's conduction edge less the channel's. By our own rule, the glass's valence edge passes over one filled level for every 20 anions, which in oxides usually puts it 0.2 to 0.7 eV under the highest, and with nitrogen can put it further. Its conduction edge passes over up to as many empty levels that are spread over fewer than ten atoms.", "run_times": ["r²SCAN and HSE06 on the channel in our DFT code, 2 runs (3 to 12 atoms): 22 to 28 s each on 16 vCPUs (AMD EPYC, Intel Xeon).", "melt, quench and vibrations of the glass with PET-MAD, 6 runs (105 atoms): 1,976 to 2,163 s each on 4 vCPUs (AMD EPYC).", "r²SCAN relaxation of the glass in our DFT code, 6 runs (105 atoms): 172 to 545 s each on 16 vCPUs (AMD EPYC, Intel Xeon).", "levels of the glass in our DFT code, once with HSE06 and twice with dielectric-dependent PBE0, 6 runs (105 atoms): 219 to 463 s each on 16 vCPUs (AMD EPYC, Intel Xeon).", "melt and quench of the film with PET-MAD, 16 runs (132 atoms): 818 to 2,270 s each on 4 vCPUs (AMD EPYC, Intel Xeon).", "relaxation of the sheet on the film with PET-MAD and D3, 16 runs (168 atoms): 542 to 811 s each on 4 vCPUs (AMD EPYC).", "r²SCAN+rVV10 relaxation of the stack in our DFT code, 16 runs (168 atoms): 67 to 172 s each on 16 vCPUs (AMD EPYC, Intel Xeon)."]}